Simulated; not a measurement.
{"formula": "Ca11Al14O32", "space_group": "C2", "property": "point defect", "of": {"defect": "Ca vacancy", "site": ["Ca", "2a", 0, 0, 0]}, "method": {"name": "r²SCAN supercell at one k-point, searched from several starting structures in PBEsol, corrected for its size, and set against HSE06's band edges", "program": "VASP 6.6.1, with our DFT code for the band edges and the permittivity, and pydefect 0.10.1 for the correction", "known_error": "This sort of defect wasn't checked systematically, but donors' levels deeper than 0.1 eV were 0.4 eV from measured ones on average, and anion vacancies' 0.6 eV; formation energies were 0.5 eV off for Schottky and Frenkel pairs, nearly all in halides, and a like calculation of neutral oxygen vacancies was 0.8 eV off."}, "notes": ["The remaining notes are on the crystal's structure and ground state.", "The gap in r²SCAN is typically 20 to 30% too narrow, by our tests."], "caution": "Some of these results are doubtful; see the notes after them.", "structure": {"cell": {"a": 16.972, "b": 11.986, "c": 11.945, "beta": 134.74}, "sites": [["Ca", "2a", 0, 0, 0], ["Ca", "2a", 0, 0.4742, 0], ["Ca", "2b", 0, 0.7275, 0.5], ["Ca", "4c", 0.1124, 0.8637, 0.8609], ["Ca", "4c", 0.1338, 0.3558, 0.3882], ["Ca", "4c", 0.2477, 0.1111, 0.6321], ["Ca", "4c", 0.2499, 0.6098, 0.8871], ["Al", "2a", 0, 0.7359, 0], ["Al", "2b", 0, 0.9886, 0.5], ["Al", "4c", 0.017, 0.5936, 0.2498], ["Al", "4c", 0.0176, 0.1269, 0.2868], ["Al", "4c", 0.1255, 0.3592, 0.8735], ["Al", "4c", 0.2263, 0.8772, 0.2124], ["Al", "4c", 0.2325, 0.8434, 0.7496], ["Al", "4c", 0.2492, 0.6098, 0.6251], ["O", "4c", 0.0325, 0.2602, 0.7382], ["O", "4c", 0.0434, 0.4652, 0.8492], ["O", "4c", 0.0556, 0.6449, 0.1548], ["O", "4c", 0.0622, 0.0582, 0.4525], ["O", "4c", 0.0644, 0.6787, 0.748], ["O", "4c", 0.0683, 0.0458, 0.8844], ["O", "4c", 0.0948, 0.8274, 0.034], ["O", "4c", 0.1008, 0.8968, 0.6555], ["O", "4c", 0.1475, 0.5534, 0.436], ["O", "4c", 0.1497, 0.1633, 0.3613], ["O", "4c", 0.1805, 0.4235, 0.2456], ["O", "4c", 0.1918, 0.0145, 0.2232], ["O", "4c", 0.1926, 0.7106, 0.6571], ["O", "4c", 0.2148, 0.4128, 0.8607], ["O", "4c", 0.2174, 0.3052, 0.0659], ["O", "4c", 0.2189, 0.2957, 0.6302]], "relaxed_in": "r²SCAN", "starting_structure": "a calculated one from the Materials Project"}, "values": {"stable_charges": null, "transition_levels": null, "formation_energy_with_fermi_level_at_valence_band_top_eV": null, "formation_energy_with_fermi_level_in_mid_gap_eV": null}, "ground_state": {"method": "r²SCAN", "program": "our DFT code", "energy_above_hull_meV_per_atom": 14, "magnetic_order": "none"}, "notes_on_the_results": {"notes": ["Charges from +2 to −2 were calculated, in a supercell of 57 atoms whose images lie 10.4 Å apart. There, at one mean-value k-point, away from Γ, VASP relaxed 34 defect structures with PBEsol, and then, with r²SCAN, the best at each charge that the defect held. A relaxation stops, often at its first step in the second functional, once it is predicted to gain under 4 meV more in the first or 8 meV in the second, and that gain is counted. One that runs out of steps may have up to 50 meV left. The size correction (after Kumagai and Oba) uses a static permittivity of 5.8 to 6.3 by axis. Of three sites it is on the one that is lowest at a charge of −2, by 0.44 and 1.03 eV in PBEsol. Its other charges were started only there, and on another site its levels may differ. Of the seven sites that Ca has, only three were calculated.", "The band edges are HSE06's, by our DFT code, 4.9 eV apart. Aligned by the mean electrostatic potential, HSE06's valence-band top lies 0.75 eV below r²SCAN's, and its conduction-band bottom 0.33 eV above r²SCAN's, whose gap is 3.82 eV with the supercell's settings. Unless it is said below, a deep level stays put while those edges move, so its depth changes by that edge's shift.", "The defect's levels aren't settled, since at a charge of +1 and 0 a run didn't finish or didn't settle, and at a charge of +2 the whole cell rearranged. Started from the same rearrangement, the perfect supercell gains nothing that matters in PBEsol, so the rearrangement is the defect's own, and reaches too far for this cell.", "The study goes on without counting those runs of the defect, so none of the numbers below is settled. That leaves no calculated state at a charge of +1 and 0, though one there may be stable. It may lie far lower, so any formation energy below may be far too high, and any charge beyond those that were calculated is a guess. As the Fermi level rises through the gap, the defect's charge goes from 0 to −1, then −2. (0/−1) isn't settled: at a charge of 0, a state that holds its hole may be missing. (−1/−2) lies 2.49 eV above the valence-band top and 2.41 eV below the conduction-band bottom: its hole traps itself on a single O (one with 1 Al and 2 Ca neighbours). That comes from the closed shell's own orbital, counted from the band edge, which avoids the self-interaction that spreads such a carrier. This level moves with that edge, so HSE06's shift is no part of its depth. It isn't known whether the defect can turn positive.", "At a charge of −2, its 6 nearest O (at first 2.35 to 2.47 Å away) move by 0.1 to 0.6 Å outwards. At a charge of −1 the defect has the trapped hole. 90% of its orbital is on one O. The O's bond to Al, of 1.72 Å, lengthens by 0.08 Å, and its 2 bonds to Ca, of 2.25 Å, lengthen by between 0.17 and 0.25 Å.", "Formation energy, not settled: 2.34 eV with the Fermi level in mid-gap (4.54 eV or less at the valence-band top and −2.52 eV at the conduction-band bottom), under the conditions of growth that favour the defect most, with a chemical potential, counted from the element at 0 K, of −5.39 eV for Ca, in equilibrium with O₂ gas at 1000 K and 1 bar, solid Ca₅Al₆O₁₄ from the Materials Project and solid CaAl₂O₄ from the Materials Project. Under the conditions that favour it least, it costs 4.45 eV more. Where the energy is below zero, the defect would form until it had moved the Fermi level. These energies put the crystal 14 meV per atom above its competing phases of other formulas, which is within the functional's error, so it is taken as level with them, which narrows the chemical potentials' range or fixes them.", "At a charge of −1 the defect can capture an electron from the conduction-band bottom, which frees 2.41 eV. Its luminescence isn't settled, since its levels aren't, so these numbers are only for information. The atoms then move, by 2.1 amu^½ Å in mass-weighted distance, and give 1.26 eV to phonons, so the emission peaks at 1.15 eV. Of that relaxation, 0.47 eV is the correction for the cell's size, mostly for the ions' polarisation beyond it. The motion and its forces are only those within the cell. By the forces that set off that motion, the phonons' mean energy is 61 meV, and so the Huang–Rhys factor is 21. That makes the band 0.65 eV wide at half its height in the cold, and 0.72 eV at 300 K. The two states' parabolas cross 0.26 eV up, which is the classical barrier to capture without light. Any error in HSE06's gap passes into these energies.", "At a charge of +2 and 0 at least one starting structure didn't settle, or rearranged the whole cell, and is left out. At a charge of 0 or above, the vacancy's holes can bond the anions around it in many ways. So further starting structures brought those anions together, or moved one towards the empty site. The most promising new structures, if any, were also relaxed in r²SCAN, and count where it finds them clearly lower. A still lower one isn't ruled out.", "These further numbers aren't settled. A state at a charge of +2 isn't counted, since the whole cell rearranged. If it is counted, then by r²SCAN's own states, at +2, −1 and −2, without the trapped one, (+2/−1) lies 0.60 eV above the valence-band top."]}, "run_times": {"this_property": ["Our DFT code, r²SCAN single point (57 atoms, 16 k-points): 16 s on 16 vCPUs (AMD EPYC).", "Our DFT code, HSE06 single point (57 atoms, 2×2×2 k-mesh): 3.5 min on 32 vCPUs (AMD EPYC).", "Our DFT code, r²SCAN single point with band energies (57 atoms, 3×3×3 k-mesh, bands at 4 k-points): 28 s on 16 vCPUs (AMD EPYC).", "Our DFT code, r²SCAN DFPT Γ-point phonons, permittivity and Born charges with their ground state (57 atoms, 16 k-points, further k-points of its own for the field's response): 6.4 min on 16 vCPUs (AMD EPYC).", "pydefect, finite-size charge corrections, 33 runs: 2 to 4 s each on 4 vCPUs, summing to 77 s.", "Its runs, timed or not, include those on the perfect crystal, and any on an element, but not those behind its hull of competing phases."]}}